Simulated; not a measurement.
{"fragment": "H", "formula": "H", "covered_by": "CO*, 8 in the cell, or 7.9 a nm²", "face": "Rh(111)", "about": "Part of a network of reactions for the thermal atomic layer deposition of Rh on itself. The slab was cut from the crystal at rev-vdW-DF2's lattice (a = 3.811 Å), and is 6.6 Å thick, with its lowest 50% of atoms held. In rev-vdW-DF2's tests of this slab with Cl, CO and an adatom, a finer k-mesh than the energies' moved an energy of adsorption by up to 0.01 eV (0.6%), a wider cell (where the site was the same) by 0.04 eV (2.1%), and more held layers by 0.06 eV (3.0%), where the percentages are of those energies' mean size. The clean slab has no moment in rev-vdW-DF2, but r²SCAN+rVV10 has a magnetic state that is 3 meV an atom lower, which isn't used.", "method": "Plane-wave PAW DFT in our DFT code. rev-vdW-DF2 made the structures and vibrations, from starts that learned potentials proposed, and r²SCAN+rVV10, optB88-vdW and RPBE are single points on those structures. optB88-vdW is close kin to rev-vdW-DF2, so their agreement shows little. RPBE has no dispersion, so it binds large fragments too weakly, to the slab and to each other. A star marks what is adsorbed. Energies are electronic, with no zero-point energy unless they say so. PET-MAD ran with D3 dispersion. The slab is Rh64, with its lowest 32 atoms held, in a cell of 1.01 nm² by 22.5 Å, with a dipole correction. Its k-mesh is 2×2 shifted for structures and 3×3 shifted for energies, which are extrapolated from a Gaussian smearing of 0.2 eV. Each energy had a search for lower electronic states. rev-vdW-DF2's also tested for a magnet, and the other methods have spin only where it found one. In a bond or a structure the slab's atoms are marked (s) and the layer's (l), and z is from the slab's highest atom under the layer alone. Atoms count as bonded within 1.22 times the sum of their covalent radii plus 0.1 Å, and hollows of different stacking aren't told apart. Wavenumbers are with the slab held still, so by the reduced mass the stretch of a bond to one of its atoms is too low, by up to about half where that atom is much the lighter. The layer is held still too, so the stretch of a heavy atom's bond to one of its light atoms can be several times too low. The layer's copies are spectators, and whatever the equation names is added to them. Every structure has that same count, which stay whole on the slab but are arranged anew, and its energy is taken against the layer alone, as its own search arranged it, which needn't be the lowest way. What is added can squeeze the spectators into the rest of a small cell, which can cost more than on a wide face at this coverage. Only a metal atom that is added, bare or in a complex, may bond to spectators, and not if one of its ligands is their like. Any other bond to one counts as another species, and so as another step. Whether such a layer would form, or last at a process's temperature, isn't tested here.", "the_layer_alone_in_rev-vdW-DF2": {"copies_by_their_bonds": {"C to 3 Rh": 8}}, "known_errors": ["Against 9 binding energies of H, O and small molecules on Ru, Rh and Ir, derived from measurements, the mean absolute error was 0.33 eV (29% of the mean size) in rev-vdW-DF2, 0.49 (43%) in r²SCAN+rVV10, 0.33 (29%) in optB88-vdW and 0.29 (25%) in RPBE. In rev-vdW-DF2, all of them were too strong. RPBE's error is mostly that of NH₃ and two alkanes, which it binds too weakly or not at all. In rev-vdW-DF2, 7 differences between them of over 0.2 eV (0.61 on average) were 25% off, and 100% had the right sign. So rev-vdW-DF2 missed our pass mark (0.2 eV and 25%, with differences under 50% off and 85% right in sign). Trends between faces are barely tested. No measured case had a halogen, a precursor or a large ligand, or was on Mo or a compound.", "That check is of clean faces. Among spectators only two values were checked, water's binding among O on Ru and CO's barrier to burning among O on Rh (with 0.44 of a layer, against the measured 0.5), and the mean absolute error was 0.18 eV (20% of the mean size) in rev-vdW-DF2, 0.33 (37%) in r²SCAN+rVV10, 0.18 (21%) in optB88-vdW and 0.27 (30%) in RPBE. These are too few for a pass.", "A lower arrangement may exist. A fragment that is no step's reactant has seldom had such a start.", "Of 161 random states and tops on covered faces, a search twice as long from another seed found one lower by over 0.1 eV for 29 (18%), by 1.12 eV at most, and only a higher one for 25. It found one for 1 of the 2 that had none.", "In 14 random cases with no spin in the narrower cells, VASP's r²SCAN+rVV10 gave the saddles' heights over their two ends within 0.008 eV of this program's on average (1.0% of their mean size), and 0.04 eV at worst."], "search": "The learned potential PET-MAD relaxed 56 starts, and then 32 changes to the lowest. Another learned potential relaxed the lowest again. DFT relaxed 5 of the proposed structures.", "reaction": "0.5 H2(g) → H*", "its_energy_eV": {"covered": {"rev-vdW-DF2": -0.33, "r²SCAN+rVV10": -0.46, "optB88-vdW": -0.3, "RPBE": -0.18, "range": "0.28 eV, 88% of their mean size (0.16 eV without RPBE)", "signs": "agree"}, "clean": {"rev-vdW-DF2": -0.52, "r²SCAN+rVV10": -0.64, "optB88-vdW": -0.46, "RPBE": -0.37}}, "rise_from_the_clean_face_eV": {"rev-vdW-DF2": 0.19, "r²SCAN+rVV10": 0.17, "optB88-vdW": 0.16, "RPBE": 0.19, "range": "0.03 eV, 17% of their mean size (0.03 eV without RPBE)", "signs": "agree"}, "in_rev-vdW-DF2": {"bonded": "H to 3 Rh", "bonded_on_the_clean_face": "H to 3 Rh", "bonds_to_the_slab_Å": {"H1–Rh(s)": [1.83, 1.83, 1.85]}, "bader_charge_e": -0.11, "work_function_eV": {"the_layer_alone": 7.17, "with_it": 7.03}, "wavenumbers_cm-1": "747 791 1121", "to_the_nearest_spectators_Å": ["H1–C(l) 2.77", "H1–C(l) 2.78", "H1–C(l) 3.01"], "structure_Å": "H1 0.00 0.00 0.88; Rh(s) 0.01 1.59 -0.03; Rh(s) 1.38 -0.78 -0.04; Rh(s) -1.37 -0.79 -0.08; C(l) 1.36 -2.36 1.37; C(l) -1.36 2.37 1.36; C(l) 2.46 1.43 1.84"}, "run_times": ["a search for a fragment's layers with the learned potential PET-MAD (104 atoms): 1,546 s on 16 vCPUs (AMD EPYC).", "anneals by molecular dynamics, and relaxations with a learned potential, and not DFT (80 atoms): 103 s on one shared H100.", "relaxations with a learned potential, and not DFT, 2 runs (80 to 81 atoms): 1 to 3 s each on one shared H100.", "rev-vdW-DF2 relaxation of a slab in our DFT code, 9 runs (80 to 81 atoms): 43 to 490 s each on 16 vCPUs (AMD EPYC, Intel Xeon).", "rev-vdW-DF2 single point on a slab in our DFT code, with a search for lower electronic states, 4 runs (80 to 81 atoms): 22 to 773 s each on 16 vCPUs (AMD EPYC, Intel Xeon).", "a search for a fragment's poses with the learned potential PET-MAD (65 atoms): 43 s on 16 vCPUs (AMD EPYC).", "a search for a fragment's poses among spectators with the learned potential PET-MAD (81 atoms): 175 s on 16 vCPUs (AMD EPYC).", "r²SCAN+rVV10 single point on a slab in our DFT code, with a search for lower electronic states, 2 runs (80 to 81 atoms): 198 to 330 s each on 16 vCPUs (AMD EPYC, Intel Xeon).", "optB88-vdW single point on a slab in our DFT code, with a search for lower electronic states, 2 runs (80 to 81 atoms): 42 to 64 s each on 16 vCPUs (AMD EPYC).", "RPBE single point on a slab in our DFT code, with a search for lower electronic states, 2 runs (80 to 81 atoms): 61 to 64 s each on 16 vCPUs (AMD EPYC, Intel Xeon).", "rev-vdW-DF2 force constants of an adsorbate by finite differences in our DFT code (81 atoms): 211 s on 16 vCPUs (Intel Xeon)."]}